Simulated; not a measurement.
{"formula": "K3In2RhO6", "space_group": "C2/m", "property": "Bader charges", "method": {"name": "r²SCAN, with Bader's analysis of the density", "program": "our DFT code", "known_error": "In our tests on over 100 crystals, our DFT code's and VASP's mean charges of an element differed by 0.01 e in the median, and by about 0.3 e at most, in perchlorates, where our DFT code's match a calculation with all the electrons."}, "notes": ["A Bader charge is not an oxidation state: in a salt it's usually smaller, and in an alloy it also counts how the atoms share the space.", "Our own script averages the atoms' charges, and gives any maximum of the density on a bond between two like atoms of a non-metal or metalloid to those atoms.", "The remaining notes are on the crystal's structure and ground state.", "The gap of an oxide of Zn, Cd, In or tetravalent Sn in r²SCAN is often half the real one."], "structure": {"cell": {"a": 5.66, "b": 9.802, "c": 6.278, "beta": 107.47}, "sites": [["K", "2a", 0, 0, 0], ["K", "4g", 0, 0.3356, 0], ["In", "4h", 0, 0.1668, 0.5], ["Rh", "2d", 0, 0.5, 0.5], ["O", "4i", 0.241, 0, 0.6808], ["O", "8j", 0.22, 0.3404, 0.6814]], "relaxed_in": "r²SCAN", "starting_structure": "a calculated one from the Alexandria database"}, "values": {"mean_charges_e": {"K": 0.82, "In": 1.85, "Rh": 1.29, "O": -1.24}, "mean_basin_volumes_Å3": {"K": 16.8, "In": 12.3, "Rh": 12.8, "O": 13.0}}, "ground_state": {"method": "r²SCAN", "program": "our DFT code", "energy_above_hull_meV_per_atom": 13, "magnetic_order": "none"}, "run_times": {"this_property": ["Our DFT code, r²SCAN single point with Bader charges (12 atoms, 240 k-points): 31 s on 4 vCPUs (Intel Xeon)."]}}